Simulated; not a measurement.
{"material": "amorphous Si₆₉Y₃₁ oxynitride with 20% N", "nominal_atomic_percent": {"N": 12.53, "O": 50.12, "Si": 25.77, "Y": 11.58}, "how_its_cells_were_made": "The learned potential PET-MAD-S 1.6 cooled 6 melts of about 100 atoms (starting temperature 3600 to 4200 K) at 80 to 92 K/ps, with its pressure corrected to DFT's, to 45% of their starting temperature, and then to 300 K in a few ps. VASP, in r²SCAN+rVV10 without spin, then relaxed each glass's atoms and volume at 0 K. Springs kept the hot anions from pairing. So fast a quench leaves more disorder than a real glass has, and the composition may really crystallise or unmix.", "cells": 6, "density": {"method": "The volume that VASP's r²SCAN+rVV10 gave after the learned potential's quench.", "known_error": "It was 4% from the measured density (root mean square) in 45 oxide glasses and dense films.", "g_per_cm3": 3.49}, "thermal_conductivity": {"method": "Calculated by the harmonic theory of Allen and Feldman, in r²SCAN+rVV10 without spin, by our plane-wave PAW DFT code. That relaxed each cell's atoms again at its volume, to 0.003 eV/Å, and found its force constants by perturbation theory, at 500 eV and Γ. They were interpolated to 4×4×4 wavevectors, with the long-ranged forces of the Born charges. A mode's diffusivity sums its couplings to the others by the heat flux, and we gave that sum's delta function a Gaussian's standard deviation of 1.4 meV, which is four spacings of the lower half of the modes. The modes have Bose–Einstein statistics, and the structure is frozen at every temperature. Anharmonicity, the long free paths of sound waves, any electrons' heat and a film's interfaces are left out.", "known_error": "It usually reads low, and it failed its check on films. For about 55 bulk oxide glasses at room temperature, it gave a median 0.8 of the measured value, and 0.65 to 1.1 for eight in ten. About a quarter of those were measured as diffusivities, which we multiplied by our own heat capacities. For 19 oxide and nitride films the median was 0.8 too, but that range was 0.5 to 1.6, and it predicted the changes between one laboratory's films no better than assuming none. In–Zn and In–Ga–Zn oxides read 0.45 to 0.75, and no oxide of Hf or Zr could be checked. Other temperatures are nearly unchecked, and the cold values can be much lower still, as Si₃N₄'s was at 100 K.", "numerical_tests": "In tests on three to fourteen oxide cells each, other k-points, a higher cutoff or HSE06 moved the value at 300 K by under 2%. Twice the atoms moved Al₂O₃'s by 2%, and SiO₂'s by −1 ± 8%. VASP's force constants, with our own sum, agreed within 3% in two cells.", "at_300_k_w_per_m_k": 0.812, "its_standard_error_over_the_cells": 0.01, "by_cell_at_300_k_w_per_m_k": {"1": 0.795, "2": 0.867, "3": 0.766, "4": 0.792, "5": 0.822, "6": 0.829}, "thermal_diffusivity_at_300_k_mm2_per_s": 0.399, "by_temperature_w_per_m_k": {"100 K": 0.404, "150 K": 0.561, "200 K": 0.672, "250 K": 0.752, "300 K": 0.812, "400 K": 0.894, "500 K": 0.945, "600 K": 0.978}}, "minimum_thermal_conductivity": {"method": "Cahill and Pohl's formula, for comparison, with the speeds of sound from Voigt's averages of VASP's r²SCAN+rVV10 elastic constants. For those a learned potential proposed how the ions follow a strain.", "known_error": "For about 75 oxides and nitrides, the value at 300 K was a median 1.0 times the measured one, and 0.7 to 1.6 for eight in ten. Such cells' Young's moduli average about a fifth under the measured ones, so the speeds are probably a tenth low.", "longitudinal_and_transverse_speeds_km_per_s": [6.38, 3.53], "at_300_k_w_per_m_k": 1.1, "at_high_temperature_w_per_m_k": 1.4}, "thermodynamics": {"method": "Our harmonic sums over the same r²SCAN+rVV10 modes of our DFT code, at constant volume.", "known_error": "They weren't checked against measurements. They leave out anharmonicity, expansion, the glass transition and the configurational entropy.", "heat_capacity_j_per_g_k": {"100 K": 0.214, "150 K": 0.335, "200 K": 0.435, "250 K": 0.517, "300 K": 0.583, "400 K": 0.681, "500 K": 0.745, "600 K": 0.787}, "vibrational_entropy_at_300_k_j_per_k_and_mole_of_atoms": 15.3, "zero_point_energy_mev_per_atom": 93.3}, "vibrations": {"method": "Our sums over the same harmonic r²SCAN+rVV10 modes and Allen–Feldman diffusivities of our DFT code, with the cells pooled. A participation ratio is 1 where all atoms share a mode's energy equally.", "known_error": "They weren't checked against measurements. In four cells of various glasses, VASP's wavenumbers agreed within about 5 cm⁻¹ (root mean square). So small a cell describes the lowest band poorly, and overstates a localised mode's participation ratio.", "columns": ["per cent of the modes", "their mean diffusivity in mm²/s", "per cent of the conductivity at 300 K", "their mean participation ratio at Γ", "per cent of the infrared intensity at Γ, by the Born charges of every cell"], "by_wavenumber_per_cm": {"0 to 100": [5.6, 0.8, 17.5, 0.23, 0.6], "100 to 200": [14.3, 0.539, 28.9, 0.33, 2.9], "200 to 300": [13.9, 0.4, 19.5, 0.42, 4.9], "300 to 400": [12.7, 0.33, 13.0, 0.44, 6.5], "400 to 500": [12.2, 0.314, 10.4, 0.42, 9.8], "500 to 600": [7.8, 0.246, 4.5, 0.34, 6.4], "600 to 700": [5.0, 0.171, 1.6, 0.26, 3.2], "700 to 800": [5.2, 0.154, 1.2, 0.21, 7.0], "800 to 900": [5.6, 0.12, 0.8, 0.14, 15.0], "900 to 1000": [7.8, 0.169, 1.1, 0.17, 22.6], "1000 to 1100": [6.8, 0.249, 1.1, 0.19, 15.2], "1100 to 1200": [2.6, 0.235, 0.3, 0.09, 4.9], "1200 to 1300": [0.5, 0.059, 0.0, 0.03, 1.1]}}, "dielectric_response": {"method": "Perturbation theory in r²SCAN+rVV10 by our DFT code, on a shifted 2×2×2 mesh, with the ions' part from the harmonic modes at Γ. One soft mode can dominate that part in a cell, so these are medians over every cell.", "known_error": "These weren't themselves checked against measurements. In 356 oxide cells both constants were a median 2% above those of a method in VASP, whose static constant erred by about 25% against measured oxides. That one was 1.6 to 1.8 times too high for five of nine films with much La or Zr, and only 0.4 to 0.6 of the four highest measured constants, those of Nb₂O₅, SrTa₂O₆, LaLuO₃ and a bismuth borate.", "electronic_dielectric_constant": 3.13, "static_dielectric_constant": 9.15, "mean_born_charges_e": {"N": -2.26, "O": -1.94, "Si": 3.23, "Y": 3.68}}, "run_times": ["r²SCAN+rVV10 relaxation, perturbation theory with a field and Allen–Feldman sums in our DFT code, 6 runs (99 to 102 atoms): 394 to 471 s each on 16 vCPUs (AMD EPYC)."]}